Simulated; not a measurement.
{"formula": "Li4Y3PaSe8", "space_group": "R-3m", "property": "magnetic ground state among collinear orders", "method": {"name": "r²SCAN", "program": "dft", "known_error": "On compounds of Ce, Yb and the actinides in our tests, it told rightly whether a magnet has a net moment or is an antiferromagnet in 29 of 41, and gave moments to 30 of 43 that have no magnetic order. Its competing phases and elements may have used any of our builds. Put on one zero, their energies agreed within 0.13 meV per atom in nine of ten, but about one magnetic run in fifty ended in another state."}, "notes": ["The moments are spins alone, and a site's is that within a sphere whose radius is about 0.4 of its atom's shortest bond.", "The values with spin–orbit coupling rest on a further run, with no atom moved and the spins started along c. All the others leave it out.", "Few compounds of Pa have been made, so a missing competing phase is likelier than usual.", "A partly filled 5f shell has several states in r²SCAN, and a calculation can end in one that is up to 0.1 eV per atom above the lowest, with another gap and another ranking of the magnetic orders.", "The moments on protactinium are the spins alone, without the orbital moment, which opposes the spin and is usually as large or larger. The real moments on protactinium, and their order, may be quite different, or they may vanish.", "The fillings of the 5f orbitals in these states weren't compared, so some of the difference between them may not be a coupling of the spins.", "r²SCAN can give a metal moments that are too large, or that the real one lacks, and can choose the wrong order."], "caution": "Some of these results are doubtful; see the notes after them.", "structure": {"cell": {"a": 8.142, "c": 19.526}, "sites": [["Li", "3a", 0, 0, 0], ["Li", "9e", 0.5, 0, 0], ["Y", "9d", 0.5, 0, 0.5], ["Pa", "3b", 0, 0, 0.5], ["Se", "6c", 0, 0, 0.2508], ["Se", "18h", 0.168, 0.832, 0.5853]], "relaxed_in": "r²SCAN", "starting_structure": "a calculated one from the Alexandria database"}, "values": {"magnetic_order": "antiferromagnetic", "kind_of_order_is_decided_in_this_method": true, "net_moment_μB_per_formula_unit": 0.0, "site_moments_μB": {"Y": [0.05, -0.05, 0.0], "Pa": [1.23, -1.23]}, "with_spin_orbit": {"sizes_of_spin_moments_μB": {"Pa": 1.1}}, "without_it_on_the_same_k_points": {"sizes_of_spin_moments_μB": {"Pa": 1.25}}, "list_of_orders_from_another_structure_or_filling": [{"order": "the ground state's order (spins opposed in 1/3 of the Pa–Pa pairs at 8.03 Å)", "energy_meV_per_magnetic_atom": -97}, {"order": "spins opposed in 2/3 of the Pa–Pa pairs at 8.03 Å", "energy_meV_per_magnetic_atom": -87}, {"order": "parallel spins", "energy_meV_per_magnetic_atom": 0}, {"order": "spins opposed in all of the Pa–Pa pairs at 8.03 Å", "energy_meV_per_magnetic_atom": 4.6}]}, "ground_state": {"method": "r²SCAN", "program": "dft", "energy_above_hull_meV_per_atom": 27}, "notes_on_the_results": {"notes": ["By their coarse meshes of k-points, the list's energies can be several meV off.", "The runs in the list of orders had another structure, spin state or filling of the orbitals than the ground state, so their energies don't measure the coupling of its spins.", "Spins are opposed in 1/3 of the Pa–Pa pairs at 8.03 Å and in 2/3 at 8.14 Å. The spins form alternating (101) layers, 6.6 Å apart. With its spins parallel, the net moment is 1.87 μB per formula unit, which counts the spin outside the spheres too.", "This is the lowest state found from seven collinear starts. The list's distances and energies, per Pa, are from rougher runs with fewer k-points, on the structure to which parallel spins first relaxed. With the two compared states relaxed and with the full k-points, this state lies 63 meV per Pa below parallel spins. The list leaves out the state without moments, which lies at +427.", "Parallel spins gain 32 meV per Pa on leaving the crystal's symmetry, under which the electrons share a degenerate level's orbitals equally. That comes from filling some of those orbitals rather than others, together with the distortion, and mostly from the filling if the atoms hardly move. The comparison of the orders allows for it.", "Spin–orbit coupling, which the search of orders leaves out, splits an f shell's levels by itself, so the real crystal may gain nothing by distorting.", "The ground state's Fermi level lies about 0.5 eV above a gap of about 1.9 eV, with 4 electrons between them for every 32 atoms. r²SCAN puts the filled 5f levels of protactinium too high and the empty ones too low, which can close a gap."]}}